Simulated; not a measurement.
{"formula": "NaTl2AsI6", "space_group": "R3", "property": "relaxed structure and formation energy", "method": {"name": "r²SCAN+rVV10", "program": "our DFT code"}, "notes": ["A learned potential took the relaxation's first steps, and DFT finished it. No distortion of lower symmetry was looked for, except any that an order of spins or orbitals brings, so the crystal may be unstable against one.", "The values with spin–orbit coupling rest on a further run, with no atom moved. All the others leave it out. In our tests on six compounds, our DFT code and VASP differed by 0.01 eV per atom on average in the coupling's effect on the formation energy.", "The hull is built from a list of measured and predicted phases of these elements, in the same method. Most of those were relaxed by a learned potential and then loosely by DFT, which in a few left the potential's cell as it was.", "Without spin–orbit coupling, which lowers free atoms of Tl, Pb, Bi and Po, the cohesive energy is too high.", "A label such as Tl1 counts that element's sites, in the structure's order.", "The formation energy is relative to bcc Na, hcp Tl, grey As and solid I₂.", "Our list of phases has no other structure of this formula, so none was compared.", "Without spin–orbit coupling, the gap in r²SCAN+rVV10 of a halide of Tl or Pb is typically about 10% too narrow.", "With spin–orbit coupling a gap in r²SCAN+rVV10 is usually too narrow, so it needn't be nearer the real one than the gap without."], "structure": {"cell": {"a": 8.35, "c": 19.135}, "sites": [["Na", "3a", 0, 0, 0], ["Tl", "3a", 0, 0, 0.2219], ["Tl", "3a", 0, 0, 0.7367], ["As", "3a", 0, 0, 0.5062], ["I", "9b", 0.0313, 0.6107, 0.26], ["I", "9b", 0.0897, 0.3536, 0.089]], "relaxed_in": "r²SCAN+rVV10", "before_relaxation": {"source": "a calculated one from the Alexandria database", "space_group": "R3", "cell": {"a": 8.419, "c": 20.484}, "sites": [["Na", "3a", 0, 0, 0], ["Tl", "3a", 0, 0, 0.2104], ["Tl", "3a", 0, 0, 0.721], ["As", "3a", 0, 0, 0.5073], ["I", "9b", 0.0324, 0.6126, 0.2577], ["I", "9b", 0.0888, 0.3545, 0.0938]]}}, "values": {"formation_energy_eV_per_atom": -0.609, "energy_above_hull_meV_per_atom": 60, "cohesive_energy_eV_per_atom": 2.37, "band_gap_eV": 2.09, "gap_is_direct": false, "least_direct_gap_eV": 2.36, "density_g_per_cm3": 5.47, "volume_Å3_per_atom": 38.52, "magnetic_order": "none", "formation_energy_with_spin_orbit_eV_per_atom": -0.567, "band_gap_with_spin_orbit_eV": 1.95, "least_direct_gap_with_spin_orbit_eV": 2.06, "dimensions_of_bonding": 3, "is_polar": true, "nearest_neighbours_Å": {"As–I": 2.86, "Na–I": 3.09, "Tl–I": 3.47}, "neighbours": {"Na": "6 I (3 at 3.09 and 3 at 3.16 Å) [NaI₆ octahedron, angles 82 to 101°]", "Tl1": "6 I (3 at 3.47 and 3 at 3.68 Å)", "Tl2": "6 I (3 at 3.47 and 3 at 3.59 Å)", "As": "6 I (3 at 2.86 and 3 at 2.87 Å) [AsI₆ octahedron]", "I1": "1 As at 2.86 Å, 1 Na at 3.09 Å and 2 Tl at 3.47 and 3.59 Å", "I2": "1 As at 2.87 Å, 1 Na at 3.16 Å and 2 Tl at 3.47 and 3.68 Å"}, "lowest_mixture_of_other_formulas": [{"formula": "Tl3As2I9", "space_group": "P2_1/c", "share_of_atoms": 0.467, "formation_energy_eV_per_atom": -0.431, "structure_is_by_analogy": true}, {"formula": "Tl3AsI6", "space_group": "P2_1/c", "share_of_atoms": 0.333, "formation_energy_eV_per_atom": -0.521, "structure_is_by_analogy": true}, {"formula": "NaI", "space_group": "Fm-3m", "share_of_atoms": 0.2, "formation_energy_eV_per_atom": -1.472, "structure_is_from": "the Materials Project"}], "energy_above_that_mixture_meV_per_atom": 60}, "notes_on_the_results": {"notes": ["Through its 6 I, Na shares a face with 1 Tl, edges with 3 Tl, and corners with 3 Tl and 6 As. Through its 6 I, Tl1 shares a face with 1 Na, edges with 3 As, and corners with 3 Na and 6 Tl (Tl–I–Tl 104 to 115°). Through its 6 I, Tl2 shares a face with 1 As, edges with 3 Na, and corners with 6 Tl (Tl–I–Tl 104 to 115°) and 3 As. Through its 6 I, As shares a face with 1 Tl, edges with 3 Tl, and corners with 6 Na and 3 Tl.", "No moments survive from a start with parallel spins.", "The band gap is indirect, from Γ to the zone-boundary point k = (0.5, 0, 0.5). The least direct gap lies at Γ. Here k is in the reciprocal axes of the conventional cell."], "on_the_method": {"known_error": "On compounds with a large volume per atom in our tests, it missed measured formation enthalpies by 0.06 eV per atom and volumes by 1.7% on average. Its competing phases and elements may have used any of our builds. Put on one zero, their energies agreed within 0.13 meV per atom in nine of ten, but about one magnetic run in fifty ended in another state."}}, "run_times": {"relaxation_and_ground_state": ["The learned potential PET-MAD, first guess at the structure, which DFT may not use (10 atoms): 14 s on 4 vCPUs (AMD EPYC).", "Our DFT code, r²SCAN+rVV10 single point, 2 runs (10 atoms): 6 s (16 k-points) and 16 s (3×3×3 k-mesh, spin-polarised) on 4 vCPUs (Intel Xeon).", "Our DFT code, r²SCAN+rVV10 relaxation (10 atoms, 3×3×3 k-mesh, 8 steps): 39 s on 4 vCPUs (Intel Xeon).", "Our DFT code, r²SCAN+rVV10 relaxation (10 atoms, 98 k-points, 2 steps): 10 s on 16 vCPUs (Intel Xeon).", "Our DFT code, r²SCAN+rVV10 single point with band energies, 2 runs (10 atoms, 3×3×3 k-mesh): 16 s (bands at 41 k-points) and 18 s (bands at 47 k-points) on 16 vCPUs (Intel Xeon).", "Our DFT code, r²SCAN+rVV10 single point with band energies (10 atoms, 3×3×3 k-mesh, bands at 15 k-points): 13 s on 4 vCPUs (Intel Xeon).", "Our DFT code, r²SCAN+rVV10+SOC single point with band energies, 2 runs (10 atoms, 16 k-points): 23 s (bands at 8 k-points) and 24 s (with a search for the band edges over many further k-points) on 16 vCPUs (Intel Xeon).", "Together these used 30 vCPU-minutes."]}}